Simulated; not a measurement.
{"material": "amorphous SiO₂/largely crystalline HfO₂ with an oxide layer of 75% Tm and 25% In", "family": "dipole layers between amorphous silica and largely crystalline hafnia", "design": {"dopant": "Tm", "codopant": "In", "share": 25}, "added_cations_1e14_per_cm2": {"In": 1.81, "Tm": 5.44}, "method": "Learned potentials made this structure. NEP89 quenched the two films, and PET-MAD relaxed them, and then, with every mass set to 25 u, melted the middle of the stack at 5000 K, held it at 3200 K for 4.5 ps, cooled it to 1400 K in 9 ps and then to 100 K, and relaxed it. r²SCAN in our DFT code at 500 eV (PAW, Γ point, dipole correction) then relaxed it for up to 12 steps, towards 0.12 eV/Å. Atoms tagged 0 stayed where the potentials put them, and those tagged 2 moved as one body. The undoped stacks' and crystalline oxides' values were calculated beforehand in our DFT code, with the same PAW files. A threshold shift is the vacuum step of a blank, which is the same stack with a layer of HfO₂, less this stack's. The learned potential is poor for open 4f shells, so it melted Lu in place of Tm, and only the DFT relaxation tells the two apart. There Tm is trivalent, with its 4f electrons held in the core, so their levels are left out of the gap.", "check_against_measurements": "This method missed its check: for six elements, differences between mean shifts were 0.32 V off, where 0.25 was allowed and predicting no change gives 0.44. That supports a large change's direction, and not its size. The other quantities are unchecked. No measured shift was compared for In. No measured shift was compared for Tm.", "limits": "There is no silicon channel, gate metal or fixed charge, and the layer was put at the interface by hand. The potentials have no explicit long-range electrostatics. PET-MAD's energies favour large dipoles more than r²SCAN's do, so it probably exaggerates differences between layers. The slab's free faces can set its gap. The melt's height is fixed by an assumed volume for each oxide, which the added thickness mostly repeats.", "note": "This is one small glass. Its step scatters from glass to glass by 0.6 to 1.2 V, depending on the layer, so only the mean of many is a prediction. A state's shares are as our DFT code divides it among the atoms, and another division would give other shares.", "caution": "Some of these results are doubtful; see the notes after them.", "zero_of_the_shifts": "The blank only adds HfO₂ to HfO₂, which should shift nothing, yet its vacuum step lies 0.26 ± 0.05 V from that of the stack with no layer, for an unknown cause. So the zero of these shifts is unsure by about that much, and those from the blank were mostly more negative than the measured ones. This layer's mean shift is negative from the blank and positive from the stack with no layer, so the calculation doesn't show which way it moves a threshold.", "threshold_shift_of_all_cells_V": {"mean": -0.171, "standard_error": 0.075, "cells": 128, "mean_from_the_stack_with_no_layer": 0.094}, "r2SCAN": {"vacuum_step_hafnia_less_silica_eV": -1.245, "slab_gap_eV": 3.733, "highest_filled_state_shares": {"O": 0.93, "Si": 0.0, "Hf": 0.05, "Tm": 0.01, "In": 0.0}, "lowest_empty_state_shares": {"O": 0.54, "Si": 0.03, "Hf": 0.11, "Tm": 0.06, "In": 0.27}, "threshold_shift_V": -0.144, "largest_force_left_eV_per_angstrom": 0.085, "dopants": {"In": {"effective_coordination_number": 5.26, "oxygen_bond_angstrom": 2.175, "share_of_its_oxygens_on_Si": 0.45, "share_of_its_oxygens_on_Hf": 0.45}, "Tm": {"effective_coordination_number": 5.48, "oxygen_bond_angstrom": 2.233, "share_of_its_oxygens_on_Si": 0.62, "share_of_its_oxygens_on_Hf": 0.5}}, "Si_O_Si_bridges": 38, "oxygens_on_one_Si": 21, "O_O_bonds": 0}, "structure_from_the_learned_potentials": {"cell_angstrom": [10.5, 10.5, 29.0], "elements": "O O O Si O O Si Si O O O O O O Si O O Si Si O O O Si O O Si Si Si Si O O O Si Si O O O O O O O O O Si O Si O O O O O O Si Si Si O Si O Si O Si O O Si O Si Si O O O O O O O Hf O O O Hf O O O Hf O O O O Hf Hf Hf O Hf Hf Hf O Hf Hf O Hf O Hf Hf O O O Hf Hf O O O O O Hf O O O Hf O O O Hf Hf O Hf O Hf Hf O O O O O O O O O Hf O O O O O O O Tm In O O O Tm O Tm O O O O Tm O O O In Tm Tm O", "tags": "00101011101100111000011000001111010101111000110011001100011111110000110021212221121112122211212111211121221221111212221222212111111222112222121211111111111111111111", "positions_angstrom": [[1.993, 1.491, 8.816], [4.124, 2.274, 7.419], [0.88, 10.227, 11.788], [9.264, 4.665, 5.895], [9.269, 9.157, 10.252], [5.684, 2.677, 5.387], [4.607, 9.697, 9.434], [0.899, 3.126, 12.75], [7.887, 0.749, 10.162], [8.797, 4.752, 7.449], [6.936, 9.145, 11.737], [0.561, 5.624, 9.427], [2.145, 7.383, 7.879], [10.11, 0.345, 8.571], [7.282, 5.067, 10.965], [10.334, 7.89, 12.402], [3.45, 2.999, 9.869], [0.971, 0.713, 7.808], [4.201, 2.12, 5.813], [4.209, 0.537, 5.451], [8.827, 8.846, 5.904], [7.021, 0.93, 12.646], [8.745, 10.268, 9.182], [0.707, 1.694, 6.526], [6.186, 9.282, 5.884], [2.077, 8.446, 6.646], [9.853, 7.606, 6.214], [4.667, 9.713, 6.272], [6.78, 0.228, 11.205], [4.57, 8.173, 12.13], [6.976, 3.858, 11.962], [6.853, 4.626, 9.404], [0.854, 7.152, 8.844], [8.547, 5.627, 14.963], [7.365, 2.613, 7.518], [6.479, 6.451, 11.33], [4.688, 10.034, 7.86], [3.14, 9.781, 9.978], [0.458, 3.827, 11.363], [1.04, 8.108, 10.097], [3.482, 9.654, 14.152], [10.065, 7.369, 7.84], [2.804, 2.816, 5.24], [7.881, 3.848, 8.436], [5.32, 0.377, 10.478], [0.121, 8.185, 18.946], [1.689, 9.894, 7.251], [1.978, 3.761, 7.517], [9.004, 4.382, 14.02], [8.867, 5.496, 10.943], [3.549, 8.567, 5.971], [7.71, 10.076, 7.907], [4.35, 8.348, 13.72], [10.062, 4.622, 10.248], [2.926, 2.761, 8.386], [8.186, 3.61, 5.221], [1.425, 3.113, 6.132], [5.495, 8.351, 9.714], [10.194, 8.021, 14.018], [8.886, 7.133, 14.436], [5.894, 7.933, 11.23], [9.46, 3.072, 18.096], [2.524, 1.24, 15.509], [0.15, 8.921, 11.173], [9.304, 6.249, 5.478], [7.235, 2.443, 5.896], [7.643, 9.903, 6.297], [7.726, 0.898, 5.605], [9.191, 3.463, 9.44], [2.025, 1.955, 12.606], [0.268, 4.088, 5.561], [0.856, 7.983, 5.663], [8.17, 4.902, 23.726], [4.95, 1.703, 16.053], [1.626, 3.15, 23.35], [9.258, 1.338, 20.091], [8.168, 1.403, 23.722], [0.154, 10.151, 21.965], [9.541, 8.4, 22.251], [3.755, 1.303, 20.195], [6.765, 5.055, 19.645], [0.152, 3.152, 21.963], [5.488, 6.657, 15.638], [8.415, 0.233, 17.756], [6.24, 6.751, 17.581], [2.877, 10.158, 21.767], [4.122, 8.181, 16.422], [1.627, 10.151, 23.352], [1.627, 6.649, 23.346], [6.877, 6.65, 23.354], [0.984, 7.689, 14.906], [2.402, 10.206, 19.685], [4.293, 8.402, 22.248], [7.837, 10.329, 19.676], [2.921, 8.402, 23.718], [6.695, 1.46, 17.038], [4.984, 8.426, 18.308], [1.553, 4.768, 19.622], [6.874, 3.15, 23.351], [9.4, 7.09, 18.353], [5.198, 4.856, 18.315], [2.76, 3.04, 19.691], [0.478, 1.401, 23.778], [6.697, 3.398, 17.749], [2.921, 4.9, 23.716], [9.54, 1.401, 22.251], [7.97, 3.238, 19.512], [5.73, 8.404, 23.779], [5.403, 3.149, 21.96], [3.354, 9.976, 17.987], [10.142, 2.178, 13.39], [7.597, 1.402, 15.175], [3.948, 10.401, 16.079], [2.879, 6.652, 21.762], [0.464, 9.689, 18.34], [5.405, 6.652, 21.964], [4.288, 1.4, 22.251], [0.48, 4.903, 23.776], [1.56, 4.481, 16.61], [8.129, 10.151, 21.767], [6.876, 10.151, 23.35], [9.539, 4.901, 22.251], [8.171, 8.401, 23.724], [10.249, 1.127, 17.956], [0.48, 8.398, 23.777], [2.542, 6.542, 19.73], [7.881, 6.773, 19.644], [0.064, 1.433, 16.061], [9.217, 4.963, 20.052], [6.749, 1.45, 19.354], [3.86, 3.296, 18.077], [8.127, 6.651, 21.768], [0.155, 6.65, 21.957], [5.729, 4.9, 23.775], [6.745, 8.524, 19.503], [1.461, 1.543, 19.093], [4.292, 4.9, 22.246], [5.727, 1.4, 23.777], [2.874, 3.146, 21.763], [2.92, 1.402, 23.726], [4.093, 4.815, 20.138], [8.125, 3.154, 21.767], [9.331, 8.564, 20.127], [5.407, 10.152, 21.958], [2.84, 1.151, 10.842], [7.952, 2.72, 13.346], [1.251, 7.047, 18.059], [1.364, 8.272, 20.112], [9.377, 5.25, 16.294], [2.362, 6.607, 16.108], [3.879, 6.548, 18.301], [0.994, 0.486, 14.015], [1.396, 4.035, 13.981], [9.672, 9.59, 14.239], [5.893, 8.518, 14.415], [6.952, 5.568, 14.992], [7.562, 9.964, 14.185], [3.872, 6.9, 14.3], [5.826, 10.058, 17.15], [4.375, 5.065, 16.192], [3.25, 3.165, 16.057], [10.457, 3.493, 15.453], [10.461, 5.126, 18.186], [3.951, 8.486, 20.076]]}, "structure_after_r2SCAN": {"cell_angstrom": [10.5, 10.5, 29.0], "elements": "O O O Si O O Si Si O O O O O O Si O O Si Si O O O Si O O Si Si Si Si O O O Si Si O O O O O O O O O Si O Si O O O O O O Si Si Si O Si O Si O Si O O Si O Si Si O O O O O O O Hf O O O Hf O O O Hf O O O O Hf Hf Hf O Hf Hf Hf O Hf Hf O Hf O Hf Hf O O O Hf Hf O O O O O Hf O O O Hf O O O Hf Hf O Hf O Hf Hf O O O O O O O O O Hf O O O O O O O Tm In O O O Tm O Tm O O O O Tm O O O In Tm Tm O", "tags": "00101011101100111000011000001111010101111000110011001100011111110000110021212221121112122211212111211121221221111212221222212111111222112222121211111111111111111111", "positions_angstrom": [[1.993, 1.491, 8.816], [4.124, 2.274, 7.419], [0.673, 10.292, 11.705], [9.264, 4.665, 5.895], [9.16, 9.108, 10.161], [5.684, 2.677, 5.387], [4.528, 9.74, 9.42], [0.693, 3.291, 12.74], [7.883, 0.772, 10.166], [8.797, 4.752, 7.449], [6.804, 9.22, 11.737], [0.523, 5.639, 9.398], [2.145, 7.383, 7.879], [10.11, 0.345, 8.571], [7.135, 5.17, 10.839], [10.104, 7.976, 12.346], [3.409, 3.014, 9.882], [0.971, 0.713, 7.808], [4.201, 2.12, 5.813], [4.209, 0.537, 5.451], [8.827, 8.846, 5.904], [6.801, 1.048, 12.559], [8.721, 10.295, 9.16], [0.707, 1.694, 6.526], [6.186, 9.282, 5.884], [2.077, 8.446, 6.646], [9.853, 7.606, 6.214], [4.667, 9.713, 6.272], [6.702, 0.28, 11.143], [4.408, 8.293, 12.048], [6.728, 3.932, 11.756], [6.805, 4.71, 9.273], [0.854, 7.152, 8.844], [7.954, 5.919, 14.73], [7.365, 2.613, 7.518], [6.344, 6.53, 11.291], [4.688, 10.034, 7.86], [3.065, 9.846, 9.974], [0.374, 4.095, 11.406], [0.984, 8.111, 10.111], [3.134, 9.97, 13.872], [10.065, 7.369, 7.84], [2.804, 2.816, 5.24], [7.881, 3.848, 8.436], [5.271, 0.436, 10.384], [-0.742, 8.559, 18.776], [1.689, 9.894, 7.251], [1.978, 3.761, 7.517], [8.506, 4.679, 13.828], [8.724, 5.601, 10.85], [3.549, 8.567, 5.971], [7.71, 10.076, 7.907], [3.967, 8.601, 13.569], [9.959, 4.733, 10.231], [2.926, 2.761, 8.386], [8.186, 3.61, 5.221], [1.425, 3.113, 6.132], [5.406, 8.393, 9.686], [9.722, 8.259, 13.887], [8.362, 7.42, 14.226], [5.766, 8.011, 11.212], [8.639, 3.431, 17.912], [1.831, 1.419, 15.4], [0.014, 8.943, 11.102], [9.304, 6.249, 5.478], [7.235, 2.443, 5.896], [7.643, 9.903, 6.297], [7.726, 0.898, 5.605], [9.143, 3.494, 9.485], [1.728, 2.07, 12.554], [0.268, 4.088, 5.561], [0.856, 7.983, 5.663], [7.22, 5.286, 23.527], [4.247, 2.066, 15.783], [0.676, 3.533, 23.151], [8.358, 1.724, 19.913], [7.218, 1.786, 23.523], [-0.795, 10.534, 21.766], [8.591, 8.783, 22.052], [2.873, 1.67, 19.995], [5.878, 5.382, 19.545], [-0.797, 3.535, 21.764], [4.914, 6.942, 15.551], [7.601, 0.557, 17.568], [5.537, 7.077, 17.543], [1.928, 10.541, 21.568], [3.499, 8.525, 16.238], [0.677, 10.534, 23.153], [0.677, 7.032, 23.147], [5.928, 7.033, 23.155], [0.45, 8.037, 14.875], [1.546, 10.564, 19.461], [3.343, 8.786, 22.049], [6.956, 10.696, 19.477], [1.971, 8.786, 23.519], [5.935, 1.864, 16.857], [4.156, 8.809, 18.174], [0.695, 5.14, 19.467], [5.924, 3.533, 23.152], [8.56, 7.462, 18.169], [4.362, 5.175, 18.182], [1.889, 3.407, 19.472], [-0.472, 1.785, 23.579], [5.902, 3.801, 17.567], [1.971, 5.283, 23.518], [8.591, 1.784, 22.052], [7.132, 3.611, 19.332], [4.78, 8.787, 23.58], [4.453, 3.533, 21.761], [2.572, 10.275, 17.796], [9.824, 2.47, 13.291], [6.982, 1.733, 15.057], [3.307, 10.692, 15.882], [1.93, 7.035, 21.563], [-0.361, 10.054, 18.172], [4.456, 7.035, 21.765], [3.338, 1.783, 22.052], [-0.47, 5.286, 23.577], [0.865, 4.832, 16.547], [7.179, 10.534, 21.568], [5.926, 10.534, 23.152], [8.589, 5.284, 22.052], [7.221, 8.784, 23.525], [9.412, 1.491, 17.791], [-0.47, 8.781, 23.578], [1.684, 6.92, 19.535], [6.972, 7.125, 19.404], [-0.659, 1.763, 15.937], [8.327, 5.353, 19.84], [5.898, 1.834, 19.118], [3.063, 3.603, 17.885], [7.178, 7.034, 21.569], [-0.795, 7.033, 21.758], [4.779, 5.284, 23.576], [5.858, 8.91, 19.38], [0.605, 1.904, 18.912], [3.342, 5.284, 22.047], [4.777, 1.783, 23.578], [1.924, 3.529, 21.564], [1.97, 1.785, 23.527], [3.199, 5.192, 19.939], [7.175, 3.537, 21.568], [8.436, 8.964, 19.913], [4.457, 10.535, 21.759], [2.752, 1.2, 10.892], [7.555, 2.896, 13.264], [0.429, 7.413, 17.899], [0.47, 8.628, 19.959], [8.719, 5.563, 16.093], [1.784, 6.906, 16.07], [3.051, 6.918, 18.087], [0.51, 0.653, 13.843], [1.187, 4.118, 14.054], [9.2, 9.83, 14.02], [5.44, 8.761, 14.393], [6.36, 5.894, 14.787], [7.106, 10.187, 14.217], [3.368, 7.21, 14.16], [5.065, 10.464, 17.052], [3.718, 5.404, 16.067], [2.553, 3.482, 15.797], [9.892, 3.799, 15.339], [9.632, 5.504, 18.028], [3.049, 8.832, 19.894]]}, "notes_on_the_results": {"known_limit": "Where our DFT code holds a lanthanide's 4f shell in the core, it uses pslibrary's PAW files with an added f projector. That projector was set by agreement with VASP, so a repeat in VASP isn't wholly independent. "}, "run_times": ["melt and quench of 2 cells with the learned potential PET-MAD, 64 runs (164 atoms): 2,062 to 6,628 s each on 4 vCPUs (AMD EPYC, Intel Xeon).", "r²SCAN relaxation in our DFT code, 128 runs (164 atoms): 166 to 1,168 s each on 16 vCPUs (AMD EPYC, Intel Xeon).", "HSE06 single point in our DFT code, 4 runs (164 atoms): 522 to 1,091 s each on 16 vCPUs (AMD EPYC, Intel Xeon)."]}